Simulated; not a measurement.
{"formula": "Ag2VO2(AsO4)", "space_group": "P-1", "property": "vacancy", "of": {"defect": "As vacancy", "charge": 0}, "method": {"name": "r²SCAN supercell, relaxed in a fixed cell", "program": "dft", "known_error": "In 25 pure metals the vacancy's energy was 0.3 eV from the measured one on average and up to 1.1 eV off, and five vacancies other than O's in compounds with a gap were 0.2 to 1.1 eV too low; no alloy or metallic compound was checked, and of magnetic compounds only two oxides, whose O vacancies were 0.3 and 0.9 eV too high."}, "notes": ["Only the neutral defect was calculated, though in a crystal with a gap a charged one may cost less.", "The remaining notes are on the crystal's structure and ground state.", "r²SCAN puts Cu's and Ag's filled d levels too high, so such a compound's gap is typically 0.8 to 1.5 eV too narrow, and can close."], "caution": "Some of these results are doubtful; see the notes after them.", "values": {"formation_energy_with_its_atom_put_in_its_element_eV": null, "element_as": null, "change_of_net_moment_muB": null}, "structure": {"cell": {"a": 6.424, "b": 6.376, "c": 7.098, "alpha": 92.69, "beta": 115.85, "gamma": 89.47}, "sites": [["Ag", "2i", 0.1098, 0.3851, 0.2106], ["Ag", "2i", 0.3136, 0.5956, 0.6514], ["V", "2i", 0.1196, 0.08, 0.7296], ["As", "2i", 0.3461, 0.8504, 0.1906], ["O", "2i", 0.0022, 0.7952, 0.4999], ["O", "2i", 0.1653, 0.9966, 0.2579], ["O", "2i", 0.2103, 0.2685, 0.9083], ["O", "2i", 0.2259, 0.8114, 0.926], ["O", "2i", 0.3963, 0.6191, 0.3075], ["O", "2i", 0.4075, 0.0053, 0.7201]], "relaxed_in": "r²SCAN", "starting_structure": "a calculated one from the Materials Project"}, "ground_state": {"method": "r²SCAN", "program": "dft", "energy_above_hull_meV_per_atom": 1, "magnetic_order": "none"}, "notes_on_the_results": {"notes": ["Those differ slightly, which adds to the error of any difference between the runs, and can by itself fail a check.", "Its energy isn't settled. Of the 81 atoms over 5.1 Å away, it moves 1 by more than the 0.5 Å that is allowed. The largest such move is Ag's 0.57 Å, so the supercell may be too small for it, or the crystal unstable. In a supercell of 120 atoms that repeats every 12.8 Å, the calculation gave 7.52 eV for the vacancy, against black As (space group Cmce, not its usual form). The cell's net moment changed by 1.00 μB. A lone vacancy's energy in this crystal may be very different, so nothing here counts as a value. A learned potential (PET-OMat) gave DFT its first guess. Ten further starting structures for DFT had a new bond or two between the vacancy's anions, or one anion moved into the empty site. One of the second kind gave the lowest form.", "The remaining notes are on the crystal's structure and ground state.", "The crystal's relaxation moved far from the starting structure."]}, "run_times": {"this_property": ["The learned potential PET-OMat, relaxations of a supercell with a vacancy (119 atoms, 1 defect position): 4.6 min on 16 vCPUs (Intel Xeon).", "r²SCAN relaxation in a fixed cell, 27 runs (8 k-points): from 2.3 min (120 atoms, 8 steps) to 22 min (119 atoms, spin-polarised, 33 steps) on 16 vCPUs (AMD EPYC), summing to 3.0 h.", "r²SCAN single point, 32 runs: from 65 s (120 atoms, 12 k-points) to 8.7 min (119 atoms, 8 k-points, spin-polarised) on 16 vCPUs (AMD EPYC), summing to 88 min.", "r²SCAN single point, 2 runs (20 atoms): 9 s (48 k-points) and 26 s (72 k-points) on 4 vCPUs.", "r²SCAN single point, 6 runs (119 atoms, 8 k-points, spin-polarised): 8.6 to 12 min each on 16 vCPUs (AMD EPYC), summing to 62 min.", "Together these used 89 vCPU-hours.", "Its runs, timed or not, include those on the perfect crystal, but not any shared ones behind its element's energy."]}}